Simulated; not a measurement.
{"formula": "V3O4F2", "space_group": "P1", "property": "refractive index and optical absorption", "method": {"name": "r²SCAN+U by independent particles, moved to HSE06's gap, without excitons, local fields, phonons or spin–orbit coupling", "program": "dft", "known_error": "We have no test on magnets, and in our tests on 54 other crystals with direct gaps over 1.2 eV, it missed the refractive index measured below the gap by 3% on average."}, "notes": ["HSE06 can hold up moments and open a false gap in a compound that is really a metal, as many with one d electron or a mixed valence are.", "The onsets share the error of HSE06's gap. In our tests on seven magnetic oxides of Ti or V, HSE06's gap was 0.9 to 2.2 eV wider than the measured one.", "The remaining notes are on the crystal's structure and ground state.", "In our tests on oxides, the gap in r²SCAN with a U missed measured ones by 0.5 eV on average, and was about as often too wide as too narrow.", "r²SCAN+U can choose the wrong magnetic order, or give one to a crystal that really has none."], "caution": "Some of these results are doubtful; see the notes after them.", "structure": {"cell": {"a": 4.604, "b": 5.517, "c": 7.555, "alpha": 85.79, "beta": 87.46, "gamma": 86.85}, "sites": [["V", "1a", 0, 0, 0], ["V", "1a", -0.0061, 0.3296, 0.6551], ["V", "1a", 0.5016, 0.8298, 0.6604], ["V", "1a", 0.5216, 0.1838, 0.3368], ["V", "1a", 0.5397, 0.5304, 0.0068], ["V", "1a", 0.9812, 0.652, 0.3252], ["O", "1a", 0.2998, 0.4853, 0.225], ["O", "1a", 0.3073, 0.8008, 0.8942], ["O", "1a", 0.3117, 0.1307, 0.5657], ["O", "1a", 0.7012, 0.5325, 0.7678], ["O", "1a", 0.6936, 0.2117, 0.0937], ["O", "1a", 0.7181, 0.8629, 0.4283], ["O", "1a", 0.803, 0.7093, 0.0989], ["O", "1a", 0.8101, 0.373, 0.4294], ["F", "1a", 0.1959, 0.3002, 0.8946], ["F", "1a", 0.2009, 0.6297, 0.557], ["F", "1a", 0.2019, 0.9722, 0.2338], ["F", "1a", 0.8071, 0.0285, 0.7631]], "relaxed_in": "r²SCAN+U (U = 1 eV on V)", "starting_structure": "a calculated one from the Materials Project"}, "values": {"refractive_index_at_long_wavelengths": 2.82, "electronic_permittivity": 7.93, "refractive_index_at_589_nm": 2.21, "refractive_index_at_589_nm_by_polarisation": {"at 47° from a": 2.29, "at 44° from a": 1.97, "at 34° from b": 2.66}, "birefringence_at_long_wavelengths": 1.217, "birefringence_at_589_nm": 0.695, "abbe_number": null, "onset_of_direct_absorption_at_1_per_μm_eV": 1.23, "onset_above_band_gap_eV": 0.03, "onset_of_direct_absorption_at_10_per_μm_eV": 1.35, "direct_absorption_at_589_nm_per_μm": 35, "efficiency_of_an_ideal_solar_cell_0.5_μm_thick_by_direct_absorption_percent": 31.7}, "ground_state": {"method": "r²SCAN+U", "program": "dft", "energy_above_hull_meV_per_atom": 27, "magnetic_order": "ferromagnetic"}, "notes_on_the_results": {"notes": ["Every transition is moved up by 0.97 eV, which makes the least direct gap 1.23 eV, as in HSE06. The band gap in HSE06 is 1.19 eV, and without phonons nothing is absorbed between the two.", "The transition across r²SCAN+U's least direct gap, at Γ, is weak: its Kane energy 2|p|²/m is 0.07 eV, as a mean over polarisations. No transition at that point up to 3.0 eV higher has a mean Kane energy of 1 eV.", "The polarisations' onsets lie close together: their spread, from where one reaches 1 per μm to where all do, is 0.07 eV.", "Up to 8 eV, the mean ε₂, smoothed by 0.1 eV, has peaks of 9.4 at 1.8 eV and 4.3 at 6.0 eV.", "Light of 589 nm lies above the direct gap, so the index there is the real part of a complex one, which we haven't tested and which can change fast with the wavelength. The mean index doesn't rise from 656 nm to 486, where it is 2.88 and 1.81, so it has no Abbe number.", "Sunlight (AM1.5G) offers 40.3 mA/cm² above the band gap of 1.19 eV, of which a film 500 nm thick on a mirror, with no reflection at its front, absorbs 38.3. With only the radiative loss of a perfect absorber with that gap, a film's efficiency would be 31.7%. That is as uncertain as the absorption near the edge.", "The shift exceeds the gap that it corrects, so the strength of the absorption near the edge is uncertain. Where that absorption is strong, the index is uncertain too, even at long wavelengths. In a magnet one shift for all transitions is crude, and those within an ion's own shell, which colour many such crystals, are missing.", "The remaining notes are on the crystal's structure and ground state.", "Another structure of this formula, one from the Materials Project in space group Pmn2_1, lies 26 meV per atom below the crystal."]}, "run_times": {"this_property": ["HSE06 single point with band energies (18 atoms, 40 k-points, bands at 9 k-points, spin-polarised): 3.0 min on 16 vCPUs (Intel Xeon).", "r²SCAN+U single point with independent-particle optics (18 atoms, 192 k-points, 158 bands, k·p interpolation between the k-points, spin-polarised): 2.0 min on 16 vCPUs (Intel Xeon).", "r²SCAN+U single point with independent-particle optics (18 atoms, 192 k-points, 1 k-point for the optics, 51 empty bands, spin-polarised): 3.7 min on 16 vCPUs (Intel Xeon).", "Together these used 2.3 vCPU-hours."]}}